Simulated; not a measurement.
{"formula": "AgIn2Al", "space_group": "R3m", "property": "electric field gradients and quadrupole couplings", "method": {"name": "r²SCAN", "program": "dft", "known_error": "In our tests on 74 crystals, 83 quadrupole couplings of various elements lay typically 10% from the measured ones, and within 25% four times in five, though small ones can be far off."}, "notes": ["The gradients are for atoms at rest. Vzz is the tensor's principal value of largest size. A coupling is the size of eQVzz/h, for the isotope's tabulated quadrupole moment Q (Stone, IAEA, INDC(NDS)-0833, 2021). A site's number counts its element's sites in the structure's order.", "Spin–orbit coupling is left out, which can move the gradients at and beside In. In our tests it moved some heavy elements' by next to nothing, and Bi's in Bi₂Se₃ by over half.", "At Ag, In1 and In2, a coarser mesh of k-points may change the gradient by up to a quarter, or by 0.04 × 10²¹ V/m² where it is small."], "values": {"sites": {"Ag": {"Vzz_1e21_V_per_m2": -5.46, "asymmetry": 0.0}, "In1": {"Vzz_1e21_V_per_m2": -7.0, "asymmetry": 0.0, "isotope": "115In", "quadrupole_coupling_size_MHz": 131, "highest_NQR_line_MHz": 21.8}, "In2": {"Vzz_1e21_V_per_m2": -10.5, "asymmetry": 0.0, "isotope": "115In", "quadrupole_coupling_size_MHz": 197, "highest_NQR_line_MHz": 32.8}, "Al": {"Vzz_1e21_V_per_m2": -1.63, "asymmetry": 0.0, "Vzz_axis": "along c", "isotope": "27Al", "quadrupole_coupling_size_MHz": 5.78, "highest_NQR_line_MHz": 1.73}}}, "structure": {"cell": {"a": 3.34, "c": 26.399}, "sites": [["Ag", "3a", 0, 0, 0], ["In", "3a", 0, 0, 0.2489], ["In", "3a", 0, 0, 0.488], ["Al", "3a", 0, 0, 0.7371]], "relaxed_in": "r²SCAN", "starting_structure": "a calculated one from the Alexandria database"}, "ground_state": {"method": "r²SCAN", "program": "dft", "energy_above_hull_meV_per_atom": 124, "magnetic_order": "none"}, "notes_on_the_results": {"notes": ["By Löwdin's projections, Al's p orbital along the axis of Vzz holds 0.81 electrons, and the two across it 0.66 each on average. These counts move charge from anions to cations, so they compare only between sites with like neighbours, and to about 0.03 electron. In our tests an imbalance of under 0.2 electron followed the gradient poorly."]}, "run_times": {"this_property": ["r²SCAN single point with electric field gradients, 2 runs (4 atoms): 10 s (5,488 k-points) and 27 s (12,250 k-points) on 16 vCPUs (AMD EPYC).", "r²SCAN single point (4 atoms, 2,646 k-points): 23 s on 4 vCPUs (AMD EPYC).", "Together these used 11 vCPU-minutes."]}}